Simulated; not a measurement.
{"formula": "Ac3MnGa2O9", "space_group": "C2/m", "property": "electric field gradients and quadrupole couplings", "method": {"name": "r²SCAN+U (U = 1.7 eV on Mn)", "program": "dft", "known_error": "In our tests on 74 crystals, none a known magnet or with a U, 83 quadrupole couplings lay typically 10% from the measured ones, but small ones can be far off, and in four salts with nearly degenerate d orbitals Fe's Mössbauer splittings were mostly 1.6 to 3 times too large."}, "notes": ["The gradients are for atoms at rest. Vzz is the tensor's principal value of largest size. A coupling is the size of eQVzz/h, for the isotope's tabulated quadrupole moment Q (Stone, IAEA, INDC(NDS)-0833, 2021). A site's number counts its element's sites in the structure's order.", "We haven't compared a gradient at Ac1 and Ac2 with measurement, so the known error doesn't cover it.", "The gradients are those of the magnetic state, whose order, uneven filling of the orbitals or slight distortion can give a site a gradient or an asymmetry that the structure's symmetry forbids. Where it makes a site's atoms differ, the largest is given. An NQR line leaves out the hyperfine field of that order, which would split it.", "The values leave out spin–orbit coupling.", "The remaining notes are on the crystal's structure and ground state.", "In our tests on oxides, the gap in r²SCAN with a U missed measured ones by 0.5 eV on average, and was about as often too wide as too narrow.", "r²SCAN+U can choose the wrong magnetic order, or give one to a crystal that really has none.", "With a U, an order of the d orbitals can distort a crystal far more than it really does."], "caution": "The crystal's structure or ground state is in some doubt; see the notes after the results.", "structure": {"cell": {"a": 9.794, "b": 5.549, "c": 6.854, "beta": 91.24}, "sites": [["Mn", "2a", 0, 0, 0], ["Ga", "4i", 0.3362, 0, 0.6653], ["Ac", "2c", 0, 0, 0.5], ["Ac", "4i", 0.3322, 0, 0.1673], ["O", "2d", 0, 0.5, 0.5], ["O", "4f", 0.25, 0.25, 0.5], ["O", "4i", 0.1852, 0, 0.8394], ["O", "8j", 0.072, 0.2463, 0.1724]], "relaxed_in": "r²SCAN+U (U = 1.7 eV on Mn)", "starting_structure": "a calculated one from the Alexandria database"}, "values": {"sites": {"Mn": {"Vzz_1e21_V_per_m2": -5.05, "asymmetry": 0.04, "isotope": "55Mn", "quadrupole_coupling_size_MHz": 40.3, "highest_NQR_line_MHz": 12.1}, "Ga": {"Vzz_1e21_V_per_m2": -2.75, "asymmetry": 0.05, "Vzz_axis": "towards a neighbouring O", "isotope": "69Ga", "quadrupole_coupling_size_MHz": 11.4, "highest_NQR_line_MHz": 5.68}, "Ac1": {"Vzz_1e21_V_per_m2": 15.2, "asymmetry": 0.36}, "Ac2": {"Vzz_1e21_V_per_m2": -9.41, "asymmetry": 0.6}, "O1": {"Vzz_1e21_V_per_m2": 6.22, "asymmetry": 0.04, "isotope": "17O", "quadrupole_coupling_size_MHz": 3.85, "highest_NQR_line_MHz": 1.15}, "O2": {"Vzz_1e21_V_per_m2": 5.67, "asymmetry": 0.08, "isotope": "17O", "quadrupole_coupling_size_MHz": 3.51, "highest_NQR_line_MHz": 1.05}, "O3": {"Vzz_1e21_V_per_m2": 3.93, "asymmetry": 0.08, "isotope": "17O", "quadrupole_coupling_size_MHz": 2.43, "highest_NQR_line_MHz": 0.729}, "O4": {"Vzz_1e21_V_per_m2": 6.19, "asymmetry": 0.13, "isotope": "17O", "quadrupole_coupling_size_MHz": 3.83, "highest_NQR_line_MHz": 1.15}}}, "ground_state": {"method": "r²SCAN+U", "program": "dft", "energy_above_hull_meV_per_atom": 19, "magnetic_order": "ferromagnetic", "kind_of_order_is_decided_in_this_method": false}, "notes_on_the_results": {"notes": ["By Löwdin's projections, Ga's p orbital along the axis of Vzz holds 0.46 electrons, and the two across it 0.45 each on average. These counts move charge from anions to cations, so they compare only between sites with like neighbours, and to about 0.03 electron. In our tests an imbalance of under 0.2 electron followed the gradient poorly.", "The remaining notes are on the crystal's structure and ground state.", "The crystal's relaxation began in space group P-3m1 with 15 atoms in the primitive cell, and didn't keep that symmetry.", "The magnetic order is undecided, since the lowest states are too close to rank with confidence.", "The gap depends on the order: in r²SCAN+U and on the same k-points, another state, with opposed spins and no net moment, has a gap that is 0.30 eV wider.", "The electrons with a U may settle in several states, and this is the lowest that a search found in this cell."]}, "run_times": {"this_property": ["r²SCAN+U single point with electric field gradients (15 atoms, 360 k-points, spin-polarised): 75 s on 16 vCPUs (Intel Xeon).", "r²SCAN+U single point (15 atoms, 360 k-points, spin-polarised): 96 s on 16 vCPUs (Intel Xeon).", "Together these used 46 vCPU-minutes."]}}